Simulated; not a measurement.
{"formula": "ZnScMo3O8", "space_group": "Cc", "property": "band gap and magnetic moments under pressure", "method": {"name": "r²SCAN+U (U = 2.7 eV on Mo), from cells of slightly less and more volume with the shape and atoms relaxed, at 0 K", "program": "dft", "known_error": "In our tests of r²SCAN on nine mostly stiff crystals without moments, the gap's dE/d ln V was on average 1.0 eV from the measured one and its dE/dP 7 meV per GPa, though a soft crystal's error per GPa can be many times that, and those tests say nothing of a magnet's slopes."}, "notes": ["The remaining notes are on the crystal's structure and ground state.", "The gap in r²SCAN+U may be too narrow, but a U on Mo or W can also open a gap in a crystal that is really a metal.", "r²SCAN+U can choose the wrong magnetic order, or give one to a crystal that really has none.", "With a U, an order of the d orbitals can distort a crystal far more than it really does."], "caution": "Some of these results are doubtful; see the notes after them.", "values": {"gap_slope_with_pressure_meV_per_GPa": -2.2, "gap_slope_with_log_volume_eV": 0.33, "least_direct_gap_slope_with_log_volume_eV": 0.27, "log_moment_slope_with_log_volume": 0.45, "hydrostatic_bulk_modulus_GPa": 148}, "structure": {"cell": {"a": 6.078, "b": 10.665, "c": 9.732, "beta": 90.52}, "sites": [["Zn", "4a", 0, 0.165, 0], ["Sc", "4a", 0.0054, 0.1682, 0.6017], ["Mo", "4a", 0.2354, 0.4203, 0.8175], ["Mo", "4a", 0.2381, 0.0865, 0.3234], ["Mo", "4a", 0.4983, 0.1624, 0.8185], ["O", "4a", 0.0055, 0.3304, 0.7179], ["O", "4a", 0.2202, 0.2489, 0.4521], ["O", "4a", 0.2516, 0.0876, 0.7195], ["O", "4a", 0.2538, 0.4144, 0.2208], ["O", "4a", 0.2745, 0.26, 0.9446], ["O", "4a", 0.4829, 0.484, 0.9534], ["O", "4a", 0.4837, 0.3296, 0.7009], ["O", "4a", 0.4905, 0.0005, 0.9324]], "relaxed_in": "r²SCAN+U (U = 2.7 eV on Mo)", "starting_structure": "a calculated one from the Materials Project"}, "ground_state": {"method": "r²SCAN+U", "program": "dft", "energy_above_hull_meV_per_atom": 63, "band_gap_eV": 1.37, "magnetic_order": "antiferromagnetic", "kind_of_order_is_decided_in_this_method": false}, "notes_on_the_results": {"notes": ["With 2% less and more volume (steps of 0.02 in ln V), and the shape and atoms relaxed, in the same magnetic order, the pressure changes by +3.07 and −2.86 GPa, which is a bulk modulus of 148 GPa. Each 1% of volume changes a by 0.32%, b by 0.31% and c by 0.37%, and the angles too.", "The r²SCAN+U gap changes by −7 meV when squeezed and by +7 meV when stretched, so dE/d ln V is 0.33 eV and dE/dP is −2.2 meV per GPa.", "The least direct gap changes by −8 meV when squeezed and by +3 meV when stretched, so its dE/d ln V is 0.27 eV and its dE/dP is −1.8 meV per GPa. The two sides differ, so that slope is rough.", "The integral of the spin density's size, which is 0.52 μB per atom, changes by −0.95% when squeezed and by +0.85% when stretched, so d ln m/d ln V is 0.45.", "A slope of under 1 eV in the volume is within the method's error, so even its sign is unsure.", "The remaining notes are on the crystal's structure and ground state.", "The crystal's relaxation began in space group P6_3mc with 26 atoms in the primitive cell, and didn't keep that symmetry.", "The magnetic order is undecided, since the lowest states are too close to rank with confidence.", "Against the structure on which the magnetic orders were first compared, the lowest one's relaxation strains the crystal by up to 2.9% and shifts atoms by up to 0.06 Å.", "A U works against bonds between atoms of Mo or W, and favours moments in their place: in our tests with r²SCAN, it removed the pairs of MoO₂'s measured structure, and took the real La₂Mo₂O₇ from 9 to 67 meV per atom above the hull. Here such atoms have moments and lie near enough to bond, so those moments, the structure and any gap may be false, and the crystal may seem more stable than it is."]}, "run_times": {"this_property": ["r²SCAN+U relaxation in a fixed cell, 7 runs (52 atoms, 60 k-points, spin-polarised): from 5.3 min (5 steps) to 11 min (9 steps) on 16 vCPUs (AMD EPYC), summing to 57 min.", "r²SCAN+U single point with band energies, 3 runs (52 atoms, 60 k-points, spin-polarised): from 1.8 min (bands at 34 k-points) to 2.7 min (bands at 73 k-points) on 16 vCPUs (AMD EPYC), summing to 6.4 min.", "Together these used 17 vCPU-hours."]}}